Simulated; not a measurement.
{"formula": "Ca3Ag7Zn4", "space_group": "C2/m", "property": "relaxed structure and formation energy", "method": {"name": "r²SCAN", "program": "dft", "known_error": "On alloys and other crystals with few anions or none in our tests, it missed measured formation enthalpies by 0.05 eV per atom and volumes by 1.5% on average. Its competing phases and elements may have used any of our builds. Put on one zero, their energies agreed within 0.13 meV per atom in nine of ten, but about one magnetic run in fifty ended in another state."}, "notes": ["A learned potential took the relaxation's first steps, and DFT finished it. No distortion of lower symmetry was looked for, except any that an order of spins or orbitals brings, so the crystal may be unstable against one.", "The hull is built from a list of measured and predicted phases of these elements, in the same method. Most of those were relaxed by a learned potential and then loosely by DFT, which in a few left the potential's cell as it was.", "In our tests the cohesive energies of 22 transition metals missed by 0.4 eV per atom on average, and a compound carries its elements' errors in proportion.", "The states at the Fermi level are averaged over about 0.1 eV.", "A label such as Ca1 counts that element's sites, in the structure's order.", "The formation energy is relative to fcc Ca, fcc Ag and hcp Zn.", "Our list of phases has no other structure of this formula, so none was compared."], "values": {"formation_energy_eV_per_atom": -0.227, "energy_above_hull_meV_per_atom": 16, "cohesive_energy_eV_per_atom": 2.53, "band_gap_eV": 0.0, "states_at_fermi_level_per_eV_per_atom": 0.4, "unenhanced_sommerfeld_coefficient_mJ_per_K2_per_mol_of_atoms": 0.93, "density_g_per_cm3": 6.74, "volume_Å3_per_atom": 20.02, "magnetic_order": "none", "dimensions_of_bonding": 3, "is_polar": false, "nearest_neighbours_Å": {"Ag–Zn": 2.61, "Ca–Zn": 3.12}, "neighbours": {"Ca1": "6 Zn (2 at 3.12 and 4 at 3.43 Å) and 10 Ag (2 at 3.15, 4 at 3.51 and 4 at 3.57 Å)", "Ca2": "5 Zn (2 at 3.13, 2 at 3.18 and 1 at 3.44 Å) and 10 Ag at 3.15 to 3.39 Å", "Ag1": "2 Zn at 2.65 Å, 6 Ag (2 at 2.82 and 4 at 3.00 Å) and 4 Ca at 3.37 Å [cuboctahedron]", "Ag2": "3 Zn (2 at 2.61 and 1 at 2.74 Å), 3 Ag (1 at 2.82 and 2 at 2.88 Å) and 4 Ca (1 at 3.15, 2 at 3.16 and 1 at 3.39 Å)", "Ag3": "4 Zn (1 at 2.63, 1 at 2.67 and 2 at 2.69 Å), 1 Ag at 2.79 Å and 5 Ca (2 at 3.15, 1 at 3.39 and 2 at 3.57 Å) [2 more Ag at 3.46 Å]", "Ag4": "3 Zn (1 at 2.70 and 2 at 2.77 Å), 5 Ag (1 at 2.79, 2 at 2.88 and 2 at 3.00 Å) and 4 Ca (1 at 3.23, 1 at 3.24 and 2 at 3.51 Å)", "Zn1": "6 Ag at 2.65 to 2.77 Å and 3 Ca (1 at 3.12 and 2 at 3.18 Å)", "Zn2": "5 Ag at 2.61 to 2.74 Å and 5 Ca (2 at 3.13, 2 at 3.43 and 1 at 3.44 Å)"}, "shortest_distances_of_other_pairs_Å": {"Zn–Zn": 3.8}, "lowest_mixture_of_other_formulas": [{"formula": "CaAg2Zn3", "space_group": "P6/mmm", "share_of_atoms": 0.571, "formation_energy_eV_per_atom": -0.238, "structure_is_from": "Alexandria"}, {"formula": "Ca2Ag7", "space_group": "Cmcm", "share_of_atoms": 0.214, "formation_energy_eV_per_atom": -0.218, "structure_is_from": "the Materials Project"}, {"formula": "CaAg2", "space_group": "Imma", "share_of_atoms": 0.214, "formation_energy_eV_per_atom": -0.28, "structure_is_from": "the Materials Project"}], "energy_above_that_mixture_meV_per_atom": 16}, "structure": {"cell": {"a": 16.271, "b": 4.445, "c": 9.447, "beta": 124.86}, "sites": [["Ca", "2a", 0, 0, 0], ["Ca", "4i", 0.3103, 0, 0.3153], ["Ag", "2c", 0, 0, 0.5], ["Ag", "4i", 0.1368, 0, 0.4067], ["Ag", "4i", 0.3173, 0, 0.9634], ["Ag", "4i", 0.4996, 0, 0.2867], ["Zn", "4i", 0.1236, 0, 0.8409], ["Zn", "4i", 0.3292, 0, 0.6968]], "relaxed_in": "r²SCAN", "before_relaxation": {"source": "a calculated one from the Alexandria database", "space_group": "C2/m", "cell": {"a": 16.411, "b": 4.505, "c": 9.543, "beta": 124.82}, "sites": [["Ca", "2a", 0, 0, 0], ["Ca", "4i", 0.3111, 0, 0.3166], ["Ag", "2c", 0, 0, 0.5], ["Ag", "4i", 0.138, 0, 0.4078], ["Ag", "4i", 0.3165, 0, 0.9632], ["Ag", "4i", 0.4998, 0, 0.2866], ["Zn", "4i", 0.1229, 0, 0.8394], ["Zn", "4i", 0.3298, 0, 0.6998]]}}, "notes_on_the_results": {"notes": ["The relaxed crystal is itself among the listed phases, one from Alexandria.", "No lower state came from starting with parallel spins."]}, "run_times": {"relaxation_and_ground_state": ["The learned potential PET-MAD, first guess at the structure, which DFT may not use (14 atoms): 10 s on 4 vCPUs (Intel Xeon).", "r²SCAN single point, 2 runs (14 atoms): 18 s (40 k-points, spin-polarised) and 19 s (135 k-points, light settings) on 4 vCPUs (AMD EPYC).", "r²SCAN single point, 3 runs (14 atoms): from 10 s (135 k-points, spin-polarised, light settings) to 16 s (324 k-points) on 16 vCPUs (AMD EPYC), summing to 36 s.", "r²SCAN relaxation, 2 runs (14 atoms, 4 steps): 13 s (135 k-points) and 20 s (324 k-points) on 16 vCPUs (AMD EPYC).", "r²SCAN single point with band energies (14 atoms, 189 k-points, bands at 214 k-points): 32 s on 16 vCPUs (AMD EPYC).", "Together these used 30 vCPU-minutes."]}}